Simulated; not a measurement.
{"formula": "Sr2PdPt3Sb4", "space_group": "P-4m2", "property": "plasma frequency and Fermi velocity", "method": {"name": "r²SCAN", "program": "The DFT code and BoltzTraP2 26.3.1", "known_error": "In our tests on 28 metals, its plasma frequencies missed the measured ones by 13% in the median and were mostly too high, most of all in the magnets Fe and FeSn, at 1.7 and 2.6 times the measured."}, "notes": ["BoltzTraP2 interpolated the bands from 228 irreducible k-points. The sums over the Fermi surface are at 300 K, without spin–orbit coupling. The plasma frequency is Drude's, unscreened. All electrons are taken to have one mean free path λ, which isn't calculated. Correlations that make electrons heavier are left out."], "values": {"plasma_frequency_eV": 3.89, "rms_fermi_velocity_1e5_m_per_s": 5.32, "resistivity_times_mean_free_path_1e-16_ohm_m2": 20.1, "lowest_plasma_frequency_eV": 3.0, "highest_plasma_frequency_eV": 4.26, "resistivity_times_mean_free_path_along_best_axis_1e-16_ohm_m2": 16.3, "resistivity_times_mean_free_path_along_worst_axis_1e-16_ohm_m2": 37.3}, "structure": {"cell": {"a": 4.691, "c": 10.634}, "sites": [["Sr", "2g", 0, 0.5, 0.2402], ["Pd", "1a", 0, 0, 0], ["Pt", "1b", 0.5, 0.5, 0], ["Pt", "2g", 0, 0.5, 0.6243], ["Sb", "1c", 0.5, 0.5, 0.5], ["Sb", "1d", 0, 0, 0.5], ["Sb", "2g", 0, 0.5, 0.8729]], "relaxed_in": "r²SCAN", "starting_structure": "a calculated one from the Alexandria database"}, "ground_state": {"method": "r²SCAN", "program": "dft", "energy_above_hull_meV_per_atom": 0, "magnetic_order": "none"}, "notes_on_the_results": {"notes": ["The plasma frequency is 4.26 eV in the ab plane and 3.00 along c, with a root mean square of 3.89. On their own k-mesh, these sums have 0.48 states per eV and atom at the Fermi level.", "The resistivity times λ is 16.3 × 10⁻¹⁶ Ω m² in the ab plane and 37.3 along c, with a harmonic mean of 20.1."]}, "run_times": {"this_property": ["r²SCAN single point with band energies (10 atoms, 196 k-points, bands at 40 k-points): 30 s on 4 vCPUs (AMD EPYC).", "r²SCAN single point with band energies, 4 runs (10 atoms, 196 k-points): from 13 s (bands at 105 k-points) to 40 s (bands at 320 k-points) on 16 vCPUs (AMD EPYC), summing to 2.0 min.", "BoltzTraP2, band interpolation and Boltzmann transport, 3 runs (10 atoms, 5 bands): from 4 s (40 irreducible k-points) to 6 s (105 irreducible k-points) on 4 vCPUs (AMD EPYC), summing to 15 s.", "Together these used 35 vCPU-minutes."]}}